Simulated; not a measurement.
{"series": "The resistance of the Σ3 (33-2)/(-1 -1 14)[1-10] asymmetric tilt boundary in cubic conductors", "what_changes": "the conductor, and with it any crystal structure and the boundary's lowest form, such as which element lies on its plane", "about": "These values are gathered from the members' own records, and the series may have further members that aren't given here. A pair of members is compared in the methods that have both. The methods disagree on it if two put it in opposite orders, each by more than any stated margin, and it's otherwise too close to tell if one is within that margin. Signs are counted likewise. A percentage is null where the mean size is within the margin. Agreement between methods doesn't show that they're right.", "quantities": [{"quantity": "the specific resistance at 300 K, in fΩ m²", "methods_and_checks": [{"for": ["Mo (bcc)"], "about": "Landauer transmission from plane-wave DFT, in r²SCAN, PBEsol and LAK (the meta-GGA of Lebeda, Aschebrock and Kümmel), across one flat, ordered boundary that r²SCAN relaxed from potentials' proposals. The resistance leaves out the perfect crystals' ballistic one. This method missed its lab check. As a share of what measured polycrystals show for each boundary crossed, which is itself uncertain by up to twofold, the median resistance of clean coincidence boundaries was about 90% in Al, 20% in Cu and 20% in Ni. Against less certain measurements it was about 50% in Au and 80% in Mo. Aluminium's coherent twin resisted 9 times as much as in its one measurement, in each of two programs. Earlier studies by this method missed too, as real boundaries in bulk metals resisted more than the calculated ones."}, {"for": ["Ta (bcc)", "W (bcc)"], "about": "Landauer transmission from plane-wave DFT, in r²SCAN, PBEsol, LAK (the meta-GGA of Lebeda, Aschebrock and Kümmel) and PBEsol+SOC (with spin–orbit coupling), across one flat, ordered boundary that r²SCAN relaxed from potentials' proposals. The resistance leaves out the perfect crystals' ballistic one. This method missed its lab check. As a share of what measured polycrystals show for each boundary crossed, which is itself uncertain by up to twofold, the median resistance of clean coincidence boundaries was about 90% in Al, 20% in Cu and 20% in Ni. Against less certain measurements it was about 50% in Au and 80% in Mo. Aluminium's coherent twin resisted 9 times as much as in its one measurement, in each of two programs. Earlier studies by this method missed too, as real boundaries in bulk metals resisted more than the calculated ones."}], "members": [{"member": "Mo (bcc)", "note": "In the transmission's longer slab r²SCAN leaves a force of 0.13 eV/Å on a relaxed atom.", "r²SCAN": 0.858, "PBEsol": 0.83, "LAK": 0.897}, {"member": "Ta (bcc)", "r²SCAN": 0.526, "PBEsol": 0.508, "LAK": 0.561, "PBEsol+SOC": 0.518}, {"member": "W (bcc)", "note": "In the transmission's longer slab r²SCAN leaves a force of 0.14 eV/Å on a relaxed atom.", "r²SCAN": 1.44, "PBEsol": 1.31, "LAK": 1.75, "PBEsol+SOC": 1.53}], "agreement": {"margin": 0.02, "all methods": {"on_each_member's_sign": {"agree": 3, "disagree": 0}, "on_each_pair's_order": {"agree": 3, "disagree": 0}}, "PBEsol against r²SCAN": {"on_each_member's_sign": {"agree": 3, "disagree": 0}, "on_each_pair's_order": {"agree": 3, "disagree": 0}, "mean_difference": -0.0587, "mean_absolute_difference_as_percent_of_the_mean_size": 6.2, "mean_absolute_difference_in_changes_between_members_as_percent_of_their_mean_size": 12.3}, "LAK against r²SCAN": {"on_each_member's_sign": {"agree": 3, "disagree": 0}, "on_each_pair's_order": {"agree": 3, "disagree": 0}, "mean_difference": 0.128, "mean_absolute_difference_as_percent_of_the_mean_size": 13.6, "mean_absolute_difference_in_changes_between_members_as_percent_of_their_mean_size": 30.1}, "PBEsol+SOC against r²SCAN": {"on_each_member's_sign": {"agree": 2, "disagree": 0}, "on_each_pair's_order": {"agree": 1, "disagree": 0}, "mean_difference": 0.041, "mean_absolute_difference_as_percent_of_the_mean_size": 5.0, "mean_absolute_difference_in_changes_between_members_as_percent_of_their_mean_size": 10.7}}}]}